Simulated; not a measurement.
{"formula": "Nd3Au3Bi4", "space_group": "I-43d", "property": "Mössbauer parameters", "of": {"nucleus": "197Au"}, "method": {"name": "r²SCAN+rVV10", "program": "our DFT code", "known_error": "Those of linear gold(I) were 11 to 38% too small, and those of square-planar gold(III) up to 1.9 mm/s off, most of all where the measured one is near zero."}, "notes": ["Spin–orbit coupling is left out, which can move the gradients at and beside Au and Bi. In our tests it moved some heavy elements' by next to nothing, and Bi's in Bi₂Se₃ by over half.", "The line was fitted to shifts from −1.47 to +2.45 mm/s, so one outside that range may be further off.", "The remaining notes are on the crystal's structure and ground state.", "Nd is calculated as trivalent, with its 4f electrons held in the core, so their moment and levels are left out. Its PAW file is pslibrary's, regenerated with an added f projector that was set by agreement with VASP.", "The ground state leaves out spin–orbit coupling, which may narrow or close its gap.", "Without spin–orbit coupling, the gap in r²SCAN+rVV10 of a compound of Pb, Bi or Po can be far wider than the real one, as it is in PbTe and Bi₂Te₃."], "caution": "The crystal's structure or ground state is in some doubt; see the notes after the results.", "structure": {"cell": {"a": 10.212}, "sites": [["Nd", "12a", 0.375, 0, 0.25], ["Au", "12b", 0.875, 0, 0.25], ["Bi", "16c", 0.0887, 0.0887, 0.0887]], "relaxed_in": "r²SCAN+rVV10", "starting_structure": "a calculated one from the Materials Project"}, "values": {"sites": {"Au": {"isomer_shift_mm_per_s": null, "quadrupole_splitting_mm_per_s": -0.12, "Vzz_1e21_V_per_m2": -1.1, "asymmetry": 0, "Vzz_axis": "along ⟨100⟩"}}}, "ground_state": {"method": "r²SCAN+rVV10", "program": "our DFT code", "energy_above_hull_meV_per_atom": 0, "magnetic_order_without_4f_moments": "none"}, "notes_on_the_results": {"notes": ["The parameters are for atoms at rest. Velocities are for the γ ray of 77.3 keV. The splitting has the sign of eQVzz, for the ground level's tabulated quadrupole moment Q of +547 mb (Stone, IAEA, INDC(NDS)-0833, 2021).", "At Au the isomer shift comes out as +3.66 mm/s.", "By Löwdin's projections in our DFT code, Au's d orbitals hold 9.61 electrons, and dxy + dx²−y² − (dxz + dyz)/2 − dz² is +0.02, with z along the axis of Vzz. These counts move charge from anions to cations, so they compare only between sites with like neighbours, and to about 0.03 electron. A positive imbalance makes Vzz more positive, but uneven p orbitals, which aren't counted, often outweigh it.", "The isomer shift is against a source in Pt, from the density at the nucleus by a straight line that is fitted to the measured shifts of 12 sites. It misses those by nearly a fifth of their range, so the shift isn't given as a value. Any hyperfine field from the 4f moments of Nd is left out.", "The remaining notes are on the crystal's structure and ground state.", "A further run in VASP shows that spin–orbit coupling may open, close or invert a gap in the ground state."]}, "run_times": {"this_property": ["Our DFT code, r²SCAN+rVV10 single point with electric field gradients (20 atoms, 5×5×5 k-mesh): 69 s on 4 vCPUs (Intel Xeon).", "Our DFT code, r²SCAN+rVV10 single point (20 atoms, 5×5×5 k-mesh): 88 s on 4 vCPUs (AMD EPYC).", "Together these used 10 vCPU-minutes."]}}